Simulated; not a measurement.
{"formula": "HfP2O6F2", "space_group": "P-3m1", "property": "effective masses", "method": {"name": "r²SCAN+rVV10 without spin–orbit coupling or phonons, as the bare bands' conductivity masses, averaged over each edge's carriers at 300 K", "program": "The DFT code and BoltzTraP2 26.3.1", "known_error": "In our tests against HSE06 with spin–orbit coupling, r²SCAN's mean masses were 8% off for the electrons of 12 semiconductors and 13% off for the holes of nine, which were mostly too light."}, "notes": ["A carrier's mass is the harmonic mean over directions.", "The distance to the next band is the least at one k-point, among the states within 0.1 eV of the edge.", "Values are capped at 50 mₑ. A heavier mass is only rough, and the interpolation's noise can make it far too light.", "The remaining notes are on the crystal's structure and ground state.", "The gap in r²SCAN+rVV10 is typically 20 to 30% too narrow, by our tests."], "structure": {"cell": {"a": 5.431, "c": 5.721}, "sites": [["Hf", "1a", 0, 0, 0], ["P", "2d", "1/3", "2/3", 0.275], ["O", "6i", 0.1788, 0.8212, 0.2051], ["F", "2d", "1/3", "2/3", 0.5457]], "relaxed_in": "r²SCAN+rVV10", "starting_structure": "a calculated one, made by putting other elements into a structure from the Materials Project or the Crystallography Open Database and relaxing it with the learned potential PET-OMat"}, "values": {"electron_mass_mₑ": 1.0, "electron_masses_by_direction_mₑ": {"in the ab plane": 0.7, "along c": 9.0}, "electron_density_of_states_mass_mₑ": 1.5, "effective_density_of_conduction_states_at_300_K_per_cm3": 4.6e+19, "conduction_bottom_at": "Γ", "distance_to_the_next_conduction_band_eV": 0.54, "hole_mass_mₑ": 2.4, "hole_masses_by_direction_mₑ": {"in the ab plane": 1.6, "along c": "over 50"}, "hole_density_of_states_mass_mₑ": 3.8, "effective_density_of_valence_states_at_300_K_per_cm3": 1.8e+20, "valence_top_at": "Γ", "distance_to_the_next_valence_band_eV": 0.34}, "ground_state": {"method": "r²SCAN+rVV10", "program": "dft", "energy_above_hull_meV_per_atom": 0, "magnetic_order": "none"}, "notes_on_the_results": {"notes": ["Holes, whose edge lies at Γ: 1.64 mₑ in the ab plane and 56 along c, with a harmonic mean of 2.43. Their density-of-states mass, with all bands and valleys, is 3.75 mₑ. At the edge's own wavevector, the next band lies 0.41 eV lower. Among the states within 0.1 eV of the edge, that vertical distance falls to about 0.34 eV."]}, "run_times": {"this_property": ["r²SCAN+rVV10 single point with band energies, 2 runs (11 atoms, 72 k-points): 10 s (bands at 55 k-points) and 10 s (bands at 88 k-points) on 4 vCPUs (AMD EPYC).", "r²SCAN+rVV10 single point with band energies, 3 runs (11 atoms, 72 k-points): from 7 s to 10 s (both of those: bands at 320 k-points) on 16 vCPUs (AMD EPYC), summing to 25 s.", "BoltzTraP2, band interpolation and Boltzmann transport (11 atoms, 3 bands, 268 irreducible k-points): 5 s on 4 vCPUs (AMD EPYC).", "Together these used 8.3 vCPU-minutes."]}}